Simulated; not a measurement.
{"formula": "CoNb2S6", "space_group": "P-1", "property": "one free layer's structure and bands, and the energy to peel it off the crystal", "method": {"name": "r²SCAN+rVV10", "program": "dft", "known_error": "Layers with moments or a Hubbard U are all but untested against measurement, and in our tests of r²SCAN+rVV10 on others its exfoliation energies lay within the wide scatter of measurements for three crystals and 35% under the one measurement for a fourth, and of gapless layers only graphene has been compared, whose work function it put 0.3 eV too low."}, "notes": ["The layer's values leave out spin–orbit coupling.", "The free layer keeps the order of spins that it has within the crystal, and no other was tried.", "r²SCAN can give a metal moments that the real one lacks, so the layer's may be false, and so may the bands that it has with them.", "The shortest contact between the crystal's layers is S–S.", "The layer was relaxed with about 14 Å of vacuum between its images, keeping its symmetry, and wasn't tested for distortions or unstable vibrations. Its cell is converged to about 0.3% by its stress, with any steps made between relaxations in fixed cells.", "The space group and the ground state are the bulk crystal's, as are the sizes of the errors in the later notes, though their warnings about the method hold for the layer too.", "The remaining notes are on the crystal's structure and ground state.", "r²SCAN+rVV10 can give a metal moments that are too large, or that the real one lacks, and can choose the wrong order."], "caution": "The crystal's structure or ground state is in some doubt; see the notes after the results.", "structure": {"free_layer": {"layer_group_in_its_standard_setting": "p-1", "cell": {"a": 9.064, "b": 13.085, "gamma": 102.55}, "columns": ["element", "x", "y", "height_Å", "moment_within_its_sphere_μB"], "atoms": [["Co", 0.0009, 0.3683, -0.011, -1.02], ["Co", 0.0009, 0.8683, -0.011, 1.02], ["Co", 0.9991, 0.1317, 0.011, -1.02], ["Co", 0.9991, 0.6317, 0.011, 1.02], ["Nb", 0.2981, 0.2815, -0.488, 0.05], ["Nb", 0.2981, 0.7815, -0.488, -0.05], ["Nb", 0.2977, 0.0312, -0.487, -0.01], ["Nb", 0.2977, 0.5312, -0.487, 0.01], ["Nb", 0.7023, 0.4688, 0.487, -0.01], ["Nb", 0.7023, 0.9688, 0.487, 0.01], ["Nb", 0.7019, 0.2185, 0.488, 0.05], ["Nb", 0.7019, 0.7185, 0.488, -0.05], ["S", 0.147, 0.3846, -1.795, 0.0], ["S", 0.147, 0.8846, -1.795, 0.0], ["S", 0.1424, 0.1343, -1.763, 0.0], ["S", 0.1424, 0.6343, -1.763, 0.0], ["S", 0.4874, 0.4355, -1.32, -0.01], ["S", 0.4874, 0.9355, -1.32, 0.01], ["S", 0.4866, 0.1852, -1.305, 0.0], ["S", 0.4866, 0.6852, -1.305, 0.0], ["S", 0.7963, 0.3565, -1.227, 0.0], ["S", 0.7963, 0.8565, -1.227, 0.0], ["S", 0.793, 0.1068, -1.222, 0.0], ["S", 0.793, 0.6068, -1.222, 0.0], ["S", 0.207, 0.3932, 1.222, 0.0], ["S", 0.207, 0.8932, 1.222, 0.0], ["S", 0.2037, 0.1435, 1.227, 0.0], ["S", 0.2037, 0.6435, 1.227, 0.0], ["S", 0.5134, 0.3148, 1.305, 0.0], ["S", 0.5134, 0.8148, 1.305, 0.0], ["S", 0.5127, 0.0645, 1.32, -0.01], ["S", 0.5127, 0.5645, 1.32, 0.01], ["S", 0.8576, 0.3657, 1.763, 0.0], ["S", 0.8576, 0.8657, 1.763, 0.0], ["S", 0.853, 0.1154, 1.795, 0.0], ["S", 0.853, 0.6154, 1.795, 0.0]], "relaxed_in": "r²SCAN+rVV10"}, "bulk_crystal": {"cell": {"a": 6.145, "b": 6.546, "c": 9.079, "alpha": 101.74, "beta": 95.41, "gamma": 104.41}, "sites": [["Co", "2i", 0.0012, 0.2681, 0.4995], ["Nb", "2i", 0.0802, 0.4533, 0.2092], ["Nb", "2i", 0.0807, 0.9541, 0.2096], ["S", "2i", 0.2103, 0.3484, 0.7247], ["S", "2i", 0.21, 0.8474, 0.7279], ["S", "2i", 0.2218, 0.6878, 0.037], ["S", "2i", 0.2242, 0.1876, 0.0363], ["S", "2i", 0.2967, 0.8013, 0.3854], ["S", "2i", 0.3008, 0.3029, 0.382]], "relaxed_in": "r²SCAN+rVV10", "starting_structure": "a calculated one from the Open Quantum Materials Database"}}, "values": {"exfoliation_energy_meV_per_Å2": 22.0, "exfoliation_energy_meV_per_atom": 71, "layer_band_gap_eV": 0.0, "layer_work_function_eV": 5.93, "layer_magnetic_order": "antiferromagnetic", "layer_thickness_between_outermost_nuclei_Å": 3.59, "layer_strain_when_freed_percent": {"least": -1.0, "greatest": 0.5}, "layer_spacing_in_the_crystal_Å": 5.88, "shortest_contact_between_layers_Å": 3.3}, "ground_state": {"method": "r²SCAN+rVV10", "program": "dft", "energy_above_hull_meV_per_atom": 76, "magnetic_order": "antiferromagnetic", "kind_of_order_is_decided_in_this_method": false}, "notes_on_the_results": {"notes": ["The layer's bands touch or nearly do, so in this method any gap is under 0.05 eV.", "The cell given is the layer's magnetic one, with 2 times the area of its chemical cell.", "The remaining notes are on the crystal's structure and ground state.", "The crystal's relaxation began in space group C2/m with 9 atoms in the primitive cell, and didn't keep that symmetry.", "The magnetic order is undecided, since the lowest states are too close to rank with confidence.", "Against the structure on which the magnetic orders were first compared, the lowest one's relaxation strains the crystal by up to 1.5% and shifts atoms by up to 0.12 Å.", "The ground state's bands, in r²SCAN+rVV10, touch or overlap only slightly, and that functional can close a real gap."]}, "run_times": {"this_property": ["r²SCAN+rVV10 single point, 14 runs (36 atoms, spin-polarised): from 82 s (30 k-points, cell with vacuum) to 5.8 min (360 k-points) on 16 vCPUs (AMD EPYC), summing to 54 min.", "r²SCAN+rVV10 relaxation in a fixed cell, 5 runs (36 atoms, 30 k-points, spin-polarised, cell with vacuum): from 2.0 min (6 steps) to 2.8 min (7 steps) on 16 vCPUs (AMD EPYC), summing to 12 min.", "r²SCAN+rVV10 single point with band energies, 3 runs (36 atoms, 30 k-points, spin-polarised, cell with vacuum): from 2.4 min (bands at 30 k-points) to 4.9 min (bands at 81 k-points) on 16 vCPUs (AMD EPYC), summing to 12 min.", "Together these used 21 vCPU-hours."]}}